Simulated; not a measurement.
{"formula": "HgRh2Se4", "space_group": "Fd-3m", "property": "point defect", "of": {"defect": "interstitial Se"}, "method": {"name": "r²SCAN supercell at one k-point, searched from several starting structures in PBEsol, corrected for its size, and set against HSE06's band edges", "program": "VASP 6.6.1, with our DFT code for the band edges and the permittivity, and pydefect 0.10.1 for the correction"}, "notes": ["Only its likeliest places were calculated, so a lower one may have been missed. Only the nearest neighbours are listed, so longer bonds may be left out."], "caution": "Some of these results are doubtful; see the notes after them.", "values": {"host_band_gap_eV": 0.95, "stable_charges": [0], "further_charges_may_be_stable": true, "transition_levels": [], "formation_energy_with_fermi_level_at_valence_band_top_eV": {"0": 2.04}, "formation_energy_with_fermi_level_in_mid_gap_eV": 2.04, "growth_for_these_energies": {"favours_the_defect": "most", "chemical_potentials_from_elements_at_0_K_eV": {"Se": -0.52}, "in_equilibrium_with": ["elemental Hg", "solid HgSe from the Materials Project"]}, "opposite_growth": {"chemical_potentials_from_elements_at_0_K_eV": {"Se": -0.63}, "in_equilibrium_with": ["elemental Hg", "solid HgRh₄Se₈ (structure by analogy)", "solid RhHg₄ from OQMD"], "adds_to_formation_energy_eV": 0.11}}, "structure": {"origin_choice": 2, "cell": {"a": 10.717}, "sites": [["Hg", "8a", 0.125, 0.125, 0.125], ["Rh", "16d", 0.5, 0.5, 0.5], ["Se", "32e", 0.268, 0.268, 0.268]], "relaxed_in": "r²SCAN", "starting_structure": "a calculated one, made by putting other elements into a structure from the Materials Project or the Crystallography Open Database and relaxing it with the learned potential PET-OMat"}, "ground_state": {"method": "r²SCAN", "program": "our DFT code", "energy_above_hull_meV_per_atom": 2, "magnetic_order": "none"}, "notes_on_the_results": {"notes": ["Charges from 0 to −2 were calculated, in a supercell of 56 atoms whose images lie 10.7 Å apart. There, at one mean-value k-point, away from Γ, VASP relaxed nine defect structures with PBEsol, and then, with r²SCAN, the best at each charge that the defect held. A relaxation stops, often at its first step in the second functional, once it is predicted to gain under 4 meV more in the first or 8 meV in the second, and that gain is counted. One that runs out of steps may have up to 50 meV left. The size correction (after Kumagai and Oba) uses a static permittivity of 19.0, from our DFT code's perturbation theory with r²SCAN. That functional gives this crystal a direct gap of only 0.50 eV, so the permittivity is a rough one, from a coarse k-mesh that avoids the points of high symmetry.", "Aligned by the mean electrostatic potential, HSE06's valence-band top lies 0.28 eV below r²SCAN's, and its conduction-band bottom 0.26 eV above r²SCAN's, whose gap is 0.40 eV with the supercell's settings. These values leave out spin–orbit coupling, which narrows the ground state's gap by 0.09 eV. Unless it is said below, a deep level stays put while those edges move, so its depth changes by that edge's shift.", "The defect is neutral at every Fermi level, with no level in the gap.", "At a charge of 0, it has 1 Se at 2.26 Å and 1 Rh at 2.37 Å, and one Se atom has moved 1.1 Å away from it.", "These energies put the crystal 2 meV per atom above its competing phases of other formulas, which is within the functional's error, so it is taken as level with them, which narrows the chemical potentials' range or fixes them. From its element at 0 K, whatever else that would form, it costs 0.52 eV less.", "No run was made at a positive charge, since the search stops where PBEsol shows no level of the defect's own for more holes, so such a state isn't ruled out.", "With the Fermi level at the valence-band top, the formation energy is 4.29 eV at a charge of −1 and 5.51 eV at −2. By these runs those charges are never stable, and in a larger cell the defect may not keep them.", "The remaining notes are on the crystal's structure and ground state.", "In r²SCAN, a gap as narrow as this crystal's is often half the real one, or less."], "on_the_method": {"known_error": "This sort of defect wasn't checked systematically, but donors' levels deeper than 0.1 eV were 0.4 eV from measured ones on average, and anion vacancies' 0.6 eV; formation energies were 0.5 eV off for Schottky and Frenkel pairs, nearly all in halides, and a like calculation of neutral oxygen vacancies was 0.8 eV off."}}, "run_times": {"this_property": ["Our DFT code, r²SCAN single point (14 atoms, 3×3×3 k-mesh): 9 s on 4 vCPUs (Intel Xeon).", "Our DFT code, HSE06 single point with band energies (14 atoms, 4×4×4 k-mesh, bands at 2 k-points): 2.0 min on 16 vCPUs (Intel Xeon).", "Our DFT code, HSE06 single point (14 atoms, 4×4×4 k-mesh): 22 s on 16 vCPUs (AMD EPYC).", "Our DFT code, r²SCAN single point with band energies (14 atoms, 4×4×4 k-mesh, bands at 4 k-points): 17 s on 4 vCPUs (Intel Xeon).", "Our DFT code, r²SCAN DFPT permittivity and Born charges with their ground state (14 atoms, 3×3×3 k-mesh): 8.6 min on 4 vCPUs (Intel Xeon).", "Our DFT code, r²SCAN DFPT Γ-point phonons with their ground state (14 atoms, 3×3×3 k-mesh): 14 min on 16 vCPUs (Intel Xeon).", "pydefect, finite-size charge corrections, 6 runs: 2 s each on 4 vCPUs (Intel Xeon), summing to 12 s.", "Its runs, timed or not, include those on the perfect crystal, and any on an element, but not those behind its hull of competing phases."]}}